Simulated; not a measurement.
{"formula": "Ba2CrO3F", "space_group": "P4/nmm", "property": "dielectric response", "method": {"name": "r²SCAN+U (U = 1 eV on Cr) finite displacements for the vibrations and the Born charges, by forces and Berry phases, and HSE06 perturbation theory for the electronic permittivity, at 0 K, in its magnetic order and averaged over that order's domains", "program": "dft", "known_error": "In our tests of this method on magnetic insulators in which HSE06 gave a value, most of them with a U, the electronic permittivity was typically 5% from the measured one (12 crystals, whose mean errors reached 10%), and the static one typically 7% (15, many measured at room temperature, whose mean errors reached 21%)."}, "notes": ["Perturbation theory here doesn't take r²SCAN with spin, so the electronic permittivity is HSE06's, on the same structure.", "The indices and the reflectance, at normal incidence, hold well below the gap and above the vibrations, and the polarisability is by Clausius and Mossotti's relation. A single permittivity is a mean over directions, and the single index and the reflectance follow from the mean electronic permittivity. The principal indices are listed lowest first, and the birefringence is their spread.", "Tensors have x along a and y in the plane of a and b, and a Born tensor is that of the atom at its site's listed position, with a row for each direction of the field. An element's sites are numbered in the structure's order.", "The listed frequencies are harmonic, at Γ and transverse, with each degenerate set given once. Stability away from Γ wasn't calculated.", "The remaining notes are on the crystal's structure and ground state.", "In our tests on oxides, the gap in r²SCAN with a U missed measured ones by 0.5 eV on average, and was about as often too wide as too narrow.", "r²SCAN+U can choose the wrong magnetic order, or give one to a crystal that really has none."], "values": {"static_permittivity": 13.7, "electronic_permittivity": 3.73, "ionic_permittivity": 10.0, "refractive_index": 1.93, "principal_refractive_indices": [1.871, 1.96, 1.96], "birefringence": 0.089, "reflectance_below_the_gap": 0.101, "electronic_polarisability_Å3_per_formula_unit": 12.4, "static_permittivity_tensor": [[14.2, 0, 0], [0, 14.2, 0], [0, 0, 12.7]], "electronic_permittivity_tensor": [[3.84, 0, 0], [0, 3.84, 0], [0, 0, 3.5]], "born_charges_e": [{"site": "Ba1", "mean": 2.61, "tensor": [[2.69, 0, 0], [0, 2.69, 0], [0, 0, 2.45]]}, {"site": "Ba2", "mean": 2.77, "tensor": [[2.63, 0, 0], [0, 2.63, 0], [0, 0, 3.05]]}, {"site": "Cr", "mean": 3.18, "tensor": [[3.81, 0, 0], [0, 3.81, 0], [0, 0, 1.92]]}, {"site": "O1", "mean": -2.15, "tensor": [[-2.03, 0, 0], [0, -2.03, 0], [0, 0, -2.4]]}, {"site": "O2", "mean": -2.45, "tensor": [[-2.1, 0, 0], [0, -3.73, 0], [0, 0, -1.52]]}, {"site": "F", "mean": -1.51, "tensor": [[-1.27, 0, 0], [0, -1.27, 0], [0, 0, -1.99]]}], "infrared_active_frequencies_cm-1": [84, 113, 167, 184, 188, 223, 265, 363, 439, 458, 594], "permittivity_that_each_adds": [0.14, 0.99, 3.31, 1.49, 0.13, 0.32, 0.38, 2.35, 0.14, 0.62, 0.14], "other_optical_frequencies_cm-1": [42, 94, 97, 157, 166, 173, 194, 227, 270, 309, 309, 364, 454, 457, 609], "highest_polar_longitudinal_frequency_cm-1": 643}, "structure": {"origin_choice": 2, "cell": {"a": 3.995, "c": 13.628}, "sites": [["Ba", "2c", 0.25, 0.25, 0.1043], ["Ba", "2c", 0.25, 0.25, 0.3772], ["Cr", "2c", 0.25, 0.25, 0.7657], ["O", "2c", 0.25, 0.25, 0.9049], ["O", "4f", 0.75, 0.25, 0.2511], ["F", "2c", 0.25, 0.25, 0.5839]], "relaxed_in": "r²SCAN+U (U = 1 eV on Cr)", "starting_structure": "a calculated one from the Open Quantum Materials Database"}, "ground_state": {"method": "r²SCAN+U", "program": "dft", "energy_above_hull_meV_per_atom": 0, "magnetic_order": "antiferromagnetic"}, "notes_on_the_results": {"notes": ["Of the 10.0 that the ions add to the mean permittivity, 3.31 comes from the vibration at 167 cm⁻¹ (kinetic energy 42% F, 27% Ba, 17% Cr and 14% O), 2.35 from that at 363 cm⁻¹ (68% O and 31% Cr) and 1.49 from that at 184 cm⁻¹ (33% Ba, 31% Cr, 21% O and 14% F). The lowest vibration that adds 0.1 or more is at 84 cm⁻¹ (96% Ba), and adds 0.14. The polar vibrations' mean frequency, weighted by what each adds and taken over inverse squares, is 184 cm⁻¹.", "The lowest optical vibration's kinetic energy is 69% Ba, 14% Cr and 13% O, and the highest one's 77% O and 22% Cr.", "The structure's symmetry forbids piezoelectricity.", "For comparison, the crystal was relaxed again and calculated wholly in PBEsol, with a U of 2.8 eV on Cr. Its volume there is 2.4% smaller. Its gap on the k-mesh is then 2.22 eV. That gives a mean electronic permittivity of 4.41 and a static one of 15.1, with the lowest vibration at 42 cm⁻¹. That relaxation, and any run in PBEsol with phonons or Berry phases, count in this record's times, but not in its values."]}, "run_times": {"this_property": ["r²SCAN+U finite-difference Γ-point phonons with their ground state (28 atoms, 32 k-points, spin-polarised): 4.7 min on 16 vCPUs (Intel Xeon).", "r²SCAN+U single point with Berry-phase polarisation, 19 runs (28 atoms, 75 k-points, spin-polarised): 19 s to 1.7 min each on 16 vCPUs, summing to 15 min.", "HSE06 single point (28 atoms, 16 k-points, spin-polarised): 35 s on 16 vCPUs (AMD EPYC).", "HSE06 DFPT permittivity and Born charges with their ground state (28 atoms, 16 k-points, further k-points of its own for the field's response, spin-polarised): 16 min on 32 vCPUs (Intel Xeon).", "PBEsol+U single point (28 atoms, 32 k-points, spin-polarised): 39 s on 4 vCPUs (Intel Xeon).", "PBEsol+U single point (28 atoms, 100 k-points, spin-polarised): 25 s on 16 vCPUs (Intel Xeon).", "PBEsol+U relaxation (28 atoms, 32 k-points, spin-polarised, 7 steps): 16 s on 16 vCPUs (AMD EPYC).", "PBEsol+U single point with band energies, 2 runs (28 atoms, 100 k-points, spin-polarised): 28 s (bands at 38 k-points) and 30 s (bands at 13 k-points) on 16 vCPUs (Intel Xeon).", "PBEsol+U DFPT Γ-point phonons, permittivity and Born charges with their ground state (28 atoms, 32 k-points, further k-points of its own for the field's response, spin-polarised): 5.0 min on 16 vCPUs (Intel Xeon).", "Together these used 16 vCPU-hours."]}}